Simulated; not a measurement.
{"material": "amorphous Y₀.₇Si₀.₃O₁.₄₁N₀.₁₆ on SiGe₃", "family": "amorphous insulators on silicon, germanium and other cubic channels", "design": {"channel": "SiGe3", "host": "Y", "guest": "Si", "share": 0.3, "nitrogen": 0.1}, "what": "one periodic stack of amorphous Y₀.₇Si₀.₃O₁.₄₁N₀.₁₆ and SiGe₃(001), with two interfaces", "formula": "Y35Ge64N9O85Si39", "method": "A stack is periodic, with two abrupt interfaces on SiGe₃(001), and has no native oxide, interlayer, hydrogen or fixed charge. The insulator has just enough extra anions to take the electrons of the faces' cut bonds. The channel is an unstrained, ordered cell of eight atoms, and not a random alloy. The insulator was melted and quenched between the faces by the learned potential PET-MAD, with every mass set to 25 u, under restraints that keep the channel whole, its back bonds free of anions, the anions apart and the film unpolarised. Then r²SCAN relaxed it for up to about eight steps at one k-point, with the channel's inner planes held, and lined up the two sides by the potentials at their atoms. The insulator's edges are medians over 6 cells of the glass alone, which PET-MAD quenched and r²SCAN relaxed. They are from PBE0 with 1/ε∞ of exact exchange, in one snapshot of PET-MAD's zero-point and 300 K vibrations. The channel's edges are HSE06's at r²SCAN's lattice, with the valence edge raised as spin–orbit coupling raises r²SCAN's. The code is our DFT code, but for the channel's lattice and spin–orbit shift and the glass's ε∞, which are VASP's.", "check_against_measurements": {"summary": "This method failed its check, against internal photoemission from one group on 12 channels and photoemission from seven groups on silicon. Between channels, a change in the insulator's conduction edge over the channel's valence edge was 0.68 eV off (root mean square), where 0.5 was allowed and predicting no change gives 0.70. A change of insulator was 0.69 eV off for electrons, against 0.64, and 0.87 for holes, against 0.92. Without silica, both were about twice as far off as predicting no change. Against internal photoemission, the conduction edges of insulators other than silica lay 0.5 eV too low on silicon, on average, and 0.5 eV too high on germanium. Barriers for holes were 0.7 eV too high on average, and Al₂O₃'s and HfO₂'s on silicon 0.9 to 2.3 eV too high. Nine of the alloy channels weren't compared, SiGe among them. The channel's gap, which the barrier for electrons subtracts, is unchecked, as are the density, the permittivity and the bonds.", "properties": {}}, "caveats": ["The potential feels no long-range field, and it sets where the ions near the interface end up, and so the interface's dipole. Melting eight pairs again in r²SCAN moved their mean barriers by up to 0.7 eV, and the standard errors leave that out.", "A stack has a gap if r²SCAN gives it over 0.3 eV at its one k-point. The others are averaged in, and the mean is unsound if they are the majority.", "By our own rule, a cell is partly crystallised if its cations' strongest Bragg peak is over half a perfect crystal's. Glassy ones have 0.15 to 0.4 of it, and some lie between.", "The hybrid's gaps of these glasses can miss those of real films by about 2 eV either way. Silica's is 9.9 eV against a measured 8.9 (Afanas'ev and Stesmans, 2000)."], "this_stack": {"electron_barrier_ev": 2.58, "hole_barrier_ev": 2.311, "r2scan_gap_at_one_k_point_ev": 0.683}, "mean_of_all_stacks": {"electron_barrier_ev": 2.541, "hole_barrier_ev": 2.35, "percent_with_a_gap": 90.0}, "partly_crystallised": false, "strongest_bragg_peak_of_the_cations": 0.197, "mean_atom_of_the_channel_faces": {"bonds_to_insulator_anions": 1.938, "bonds_to_insulator_cations": 0.0, "bonds_along_the_face": 0.0, "share_with_under_four_bonds": 0.062}, "largest_force_left_ev_angstrom": 0.353, "quench_ps": 13.8, "structure_from_learned_potential": {"lattice_angstrom": [[11.229, 0.0, 0.0], [0.0, 11.229, 0.0], [0.0, 0.0, 32.112]], "sites_fractional": [["Ge", 0.047, 0.0441, 0.4397], ["Ge", 0.2579, 0.2544, 0.4285], ["Ge", 0.9872, 0.4999, 0.4371], ["Ge", 0.2722, 0.7632, 0.4354], ["Ge", 0.4966, 0.9769, 0.4334], ["Ge", 0.7902, 0.2622, 0.4406], ["Ge", 0.47, 0.4572, 0.4347], ["Ge", 0.7184, 0.7421, 0.4372], ["Ge", 0.3784, 0.1157, 0.3906], ["Ge", 0.3758, 0.6162, 0.3919], ["Ge", 0.8879, 0.1219, 0.3925], ["Ge", 0.8563, 0.6203, 0.394], ["Si", 0.1295, 0.3889, 0.3915], ["Si", 0.1275, 0.8809, 0.3965], ["Si", 0.635, 0.3692, 0.3973], ["Si", 0.6269, 0.8742, 0.3881], ["Si", 0.2473, 0.9955, 0.3498], ["Si", 0.2496, 0.5022, 0.3481], ["Si", 0.7539, 0.002, 0.3501], ["Si", 0.7443, 0.4938, 0.3501], ["Ge", 0.0046, 0.2574, 0.3498], ["Ge", 0.9968, 0.7506, 0.3539], ["Ge", 0.5067, 0.2491, 0.3514], ["Ge", 0.5006, 0.7476, 0.3488], ["Ge", 0.1264, 0.1236, 0.306], ["Ge", 0.3736, 0.3764, 0.306], ["Ge", 0.1264, 0.6236, 0.306], ["Ge", 0.3736, 0.8764, 0.306], ["Ge", 0.6264, 0.1236, 0.306], ["Ge", 0.8736, 0.3764, 0.306], ["Ge", 0.6264, 0.6236, 0.306], ["Ge", 0.8736, 0.8764, 0.306], ["Ge", 0.0014, 0.9986, 0.2613], ["Ge", 0.2486, 0.2514, 0.2613], ["Ge", 0.0014, 0.4986, 0.2613], ["Ge", 0.2486, 0.7514, 0.2613], ["Ge", 0.5014, 0.9986, 0.2613], ["Ge", 0.7486, 0.2514, 0.2613], ["Ge", 0.5014, 0.4986, 0.2613], ["Ge", 0.7486, 0.7514, 0.2613], ["Ge", 0.3736, 0.1236, 0.2176], ["Ge", 0.3736, 0.6236, 0.2176], ["Ge", 0.8736, 0.1236, 0.2176], ["Ge", 0.8736, 0.6236, 0.2176], ["Si", 0.1264, 0.3764, 0.2176], ["Si", 0.1264, 0.8764, 0.2176], ["Si", 0.6264, 0.3764, 0.2176], ["Si", 0.6264, 0.8764, 0.2176], ["Si", 0.2486, 0.9986, 0.1748], ["Si", 0.2486, 0.4986, 0.1748], ["Si", 0.7486, 0.9986, 0.1748], ["Si", 0.7486, 0.4986, 0.1748], ["Ge", 0.0014, 0.2514, 0.1748], ["Ge", 0.0014, 0.7514, 0.1748], ["Ge", 0.5014, 0.2514, 0.1748], ["Ge", 0.5014, 0.7514, 0.1748], ["Ge", 0.1264, 0.1236, 0.1311], ["Ge", 0.3736, 0.3764, 0.1311], ["Ge", 0.1264, 0.6236, 0.1311], ["Ge", 0.3736, 0.8764, 0.1311], ["Ge", 0.6264, 0.1236, 0.1311], ["Ge", 0.8736, 0.3764, 0.1311], ["Ge", 0.6264, 0.6236, 0.1311], ["Ge", 0.8736, 0.8764, 0.1311], ["Ge", 0.9984, 0.0034, 0.0865], ["Ge", 0.2449, 0.2533, 0.084], ["Ge", 0.0031, 0.4963, 0.0818], ["Ge", 0.2508, 0.7494, 0.0855], ["Ge", 0.4996, 0.9996, 0.0838], ["Ge", 0.7492, 0.2521, 0.0844], ["Ge", 0.5032, 0.4976, 0.089], ["Ge", 0.7496, 0.7504, 0.086], ["Ge", 0.3659, 0.1235, 0.0393], ["Ge", 0.3771, 0.6122, 0.0447], ["Ge", 0.8759, 0.1281, 0.0401], ["Ge", 0.8644, 0.6196, 0.0396], ["Si", 0.1308, 0.3759, 0.0344], ["Si", 0.1251, 0.8794, 0.0446], ["Si", 0.6193, 0.3792, 0.0434], ["Si", 0.6353, 0.8795, 0.0412], ["Si", 0.2171, 0.0152, 0.9981], ["Si", 0.2846, 0.4803, 0.9956], ["Si", 0.7771, 0.9854, 0.9972], ["Si", 0.7142, 0.5119, 0.9971], ["Ge", 0.0099, 0.2347, 0.9899], ["Ge", 0.982, 0.7734, 0.0019], ["Ge", 0.4873, 0.2663, 0.9977], ["Ge", 0.522, 0.7284, 0.0033], ["Y", 0.371, 0.6608, 0.7315], ["O", 0.1914, 0.556, 0.6127], ["O", 0.2568, 0.5813, 0.9628], ["O", 0.8171, 0.7043, 0.7117], ["Y", 0.4893, 0.2536, 0.7673], ["Y", 0.7852, 0.9807, 0.5047], ["O", 0.8286, 0.8651, 0.8352], ["O", 0.5554, 0.7289, 0.825], ["Si", 0.6149, 0.6307, 0.7947], ["O", 0.0559, 0.2226, 0.8615], ["Si", 0.1737, 0.5061, 0.6615], ["O", 0.808, 0.7614, 0.9098], ["Y", 0.3528, 0.6825, 0.8362], ["O", 0.9205, 0.9782, 0.7257], ["O", 0.3252, 0.8171, 0.6466], ["O", 0.4849, 0.5705, 0.8817], ["O", 0.9044, 0.0661, 0.5929], ["O", 0.3011, 0.7662, 0.7803], ["O", 0.3269, 0.0277, 0.6921], ["O", 0.2579, 0.7008, 0.4855], ["Y", 0.6106, 0.5037, 0.5914], ["Y", 0.7326, 0.2473, 0.9204], ["Si", 0.0623, 0.0155, 0.7197], ["Y", 0.9908, 0.3512, 0.7236], ["O", 0.4539, 0.9106, 0.5421], ["O", 0.7154, 0.3452, 0.6151], ["O", 0.3421, 0.8492, 0.8786], ["O", 0.5399, 0.6981, 0.5775], ["O", 0.1737, 0.3885, 0.5235], ["O", 0.7682, 0.5844, 0.6449], ["O", 0.0854, 0.9512, 0.6736], ["O", 0.2077, 0.6497, 0.8824], ["O", 0.572, 0.3491, 0.8816], ["O", 0.1475, 0.3558, 0.7702], ["O", 0.5724, 0.1286, 0.7251], ["Y", 0.714, 0.2588, 0.5541], ["O", 0.261, 0.9521, 0.9553], ["O", 0.3308, 0.157, 0.7691], ["Y", 0.2451, 0.7562, 0.9366], ["O", 0.0666, 0.2123, 0.6315], ["Y", 0.8864, 0.9697, 0.6506], ["O", 0.2897, 0.0357, 0.6153], ["O", 0.8046, 0.3352, 0.8519], ["O", 0.8994, 0.4802, 0.7616], ["N", 0.7884, 0.3152, 0.7092], ["O", 0.4591, 0.5129, 0.6427], ["Si", 0.0902, 0.5817, 0.8655], ["O", 0.5974, 0.913, 0.892], ["N", 0.2636, 0.3937, 0.677], ["O", 0.8985, 0.1814, 0.7944], ["O", 0.618, 0.6777, 0.4741], ["Y", 0.6503, 0.9756, 0.8319], ["O", 0.4041, 0.0867, 0.8922], ["O", 0.3383, 0.5185, 0.7824], ["O", 0.7719, 0.84, 0.5526], ["O", 0.7147, 0.0519, 0.9587], ["O", 0.2086, 0.7922, 0.574], ["Y", 0.0908, 0.0679, 0.9047], ["O", 0.7061, 0.9336, 0.7633], ["O", 0.914, 0.3625, 0.4564], ["O", 0.6278, 0.0683, 0.5551], ["N", 0.1524, 0.1597, 0.4573], ["Si", 0.5101, 0.0413, 0.5242], ["N", 0.5816, 0.0183, 0.4782], ["O", 0.7785, 0.2017, 0.4915], ["O", 0.4542, 0.8367, 0.7217], ["Y", 0.5156, 0.0059, 0.9416], ["O", 0.7639, 0.1166, 0.8672], ["Y", 0.7414, 0.5103, 0.7234], ["Si", 0.9061, 0.8088, 0.8745], ["Si", 0.7932, 0.2087, 0.8287], ["O", 0.0319, 0.4691, 0.6666], ["O", 0.9335, 0.2856, 0.567], ["Si", 0.2333, 0.4334, 0.8012], ["O", 0.3779, 0.3805, 0.9762], ["N", 0.9588, 0.247, 0.9357], ["O", 0.4351, 0.2683, 0.6427], ["Y", 0.3693, 0.3453, 0.5279], ["Y", 0.2355, 0.1886, 0.6639], ["O", 0.669, 0.185, 0.8001], ["Y", 0.6018, 0.9373, 0.7024], ["Y", 0.6364, 0.2412, 0.6683], ["O", 0.9329, 0.769, 0.6427], ["O", 0.8795, 0.8887, 0.9853], ["O", 0.2934, 0.337, 0.8336], ["O", 0.1942, 0.2895, 0.9194], ["Y", 0.6166, 0.8746, 0.5908], ["O", 0.5066, 0.376, 0.7087], ["O", 0.7752, 0.4412, 0.9587], ["O", 0.4691, 0.7892, 0.9549], ["Y", 0.2522, 0.9846, 0.5539], ["Y", 0.1562, 0.1744, 0.8008], ["Si", 0.3644, 0.9565, 0.6502], ["O", 0.3964, 0.8571, 0.453], ["O", 0.7705, 0.511, 0.5546], ["Y", 0.8932, 0.5879, 0.9267], ["Si", 0.0052, 0.1695, 0.5894], ["Y", 0.1283, 0.772, 0.6386], ["O", 0.7581, 0.649, 0.791], ["O", 0.5677, 0.6134, 0.7475], ["Si", 0.3537, 0.9853, 0.8595], ["N", 0.9671, 0.6712, 0.8596], ["O", 0.3954, 0.13, 0.5287], ["Si", 0.06, 0.3184, 0.9013], ["Si", 0.8092, 0.7158, 0.6616], ["O", 0.0403, 0.7124, 0.9552], ["O", 0.1365, 0.979, 0.7603], ["O", 0.6318, 0.6233, 0.9772], ["O", 0.5063, 0.9638, 0.6404], ["Y", 0.3368, 0.9543, 0.7595], ["O", 0.7181, 0.8278, 0.6509], ["O", 0.0775, 0.1612, 0.7162], ["N", 0.3717, 0.3473, 0.4571], ["O", 0.823, 0.8129, 0.4701], ["Y", 0.1566, 0.5854, 0.5353], ["O", 0.5552, 0.3636, 0.547], ["O", 0.74, 0.0702, 0.6722], ["O", 0.1073, 0.1282, 0.5552], ["O", 0.0005, 0.9077, 0.8908], ["O", 0.1128, 0.1041, 0.9797], ["N", 0.535, 0.2107, 0.9486], ["O", 0.4455, 0.9817, 0.8196], ["Y", 0.8527, 0.8175, 0.7693], ["Y", 0.8648, 0.5068, 0.8268], ["O", 0.9677, 0.0298, 0.4868], ["Y", 0.4551, 0.7175, 0.5102], ["O", 0.3659, 0.5595, 0.5443], ["Si", 0.4133, 0.3917, 0.6687], ["Y", 0.3837, 0.2894, 0.9027], ["Y", 0.3635, 0.6555, 0.6069], ["O", 0.1374, 0.5321, 0.8204], ["Y", 0.0419, 0.2598, 0.506], ["Y", 0.611, 0.7258, 0.9032], ["Y", 0.9041, 0.4643, 0.6063], ["Si", 0.5939, 0.4832, 0.8668], ["O", 0.7178, 0.5518, 0.8815], ["O", 0.2205, 0.0364, 0.8484], ["O", 0.6052, 0.4916, 0.8147], ["N", 0.0235, 0.4644, 0.8908], ["O", 0.2073, 0.6338, 0.6852], ["O", 0.007, 0.5808, 0.4838], ["Y", 0.8487, 0.6681, 0.527], ["O", 0.9858, 0.6083, 0.5696], ["Y", 0.7786, 0.1313, 0.7417]]}, "structure_after_r2scan": {"lattice_angstrom": [[11.229, 0.0, 0.0], [0.0, 11.229, 0.0], [0.0, 0.0, 32.112]], "sites_fractional": [["Ge", 0.0522, 0.0391, 0.4427], ["Ge", 0.2542, 0.2515, 0.4304], ["Ge", 0.9868, 0.5016, 0.439], ["Ge", 0.2765, 0.7611, 0.4352], ["Ge", 0.4969, 0.9771, 0.4342], ["Ge", 0.7959, 0.2585, 0.4419], ["Ge", 0.466, 0.4471, 0.4291], ["Ge", 0.7122, 0.7375, 0.4379], ["Ge", 0.3776, 0.1158, 0.3918], ["Ge", 0.3765, 0.6157, 0.3906], ["Ge", 0.8923, 0.1179, 0.3944], ["Ge", 0.8569, 0.6221, 0.3955], ["Si", 0.1291, 0.3889, 0.3932], ["Si", 0.1323, 0.8813, 0.3973], ["Si", 0.6427, 0.3673, 0.3984], ["Si", 0.6275, 0.8748, 0.3892], ["Si", 0.2491, 0.9962, 0.3495], ["Si", 0.2476, 0.5006, 0.3479], ["Si", 0.7547, 0.002, 0.3504], ["Si", 0.7467, 0.4951, 0.3503], ["Ge", 0.0042, 0.2573, 0.3505], ["Ge", 0.9984, 0.7528, 0.3541], ["Ge", 0.5063, 0.2502, 0.3522], ["Ge", 0.5025, 0.7488, 0.3485], ["Ge", 0.1264, 0.1236, 0.306], ["Ge", 0.3736, 0.3764, 0.306], ["Ge", 0.1264, 0.6236, 0.306], ["Ge", 0.3736, 0.8764, 0.306], ["Ge", 0.6264, 0.1236, 0.306], ["Ge", 0.8736, 0.3764, 0.306], ["Ge", 0.6264, 0.6236, 0.306], ["Ge", 0.8736, 0.8764, 0.306], ["Ge", 0.0014, 0.9986, 0.2613], ["Ge", 0.2486, 0.2514, 0.2613], ["Ge", 0.0014, 0.4986, 0.2613], ["Ge", 0.2486, 0.7514, 0.2613], ["Ge", 0.5014, 0.9986, 0.2613], ["Ge", 0.7486, 0.2514, 0.2613], ["Ge", 0.5014, 0.4986, 0.2613], ["Ge", 0.7486, 0.7514, 0.2613], ["Ge", 0.3736, 0.1236, 0.2176], ["Ge", 0.3736, 0.6236, 0.2176], ["Ge", 0.8736, 0.1236, 0.2176], ["Ge", 0.8736, 0.6236, 0.2176], ["Si", 0.1264, 0.3764, 0.2176], ["Si", 0.1264, 0.8764, 0.2176], ["Si", 0.6264, 0.3764, 0.2176], ["Si", 0.6264, 0.8764, 0.2176], ["Si", 0.2486, 0.9986, 0.1748], ["Si", 0.2486, 0.4986, 0.1748], ["Si", 0.7486, 0.9986, 0.1748], ["Si", 0.7486, 0.4986, 0.1748], ["Ge", 0.0014, 0.2514, 0.1748], ["Ge", 0.0014, 0.7514, 0.1748], ["Ge", 0.5014, 0.2514, 0.1748], ["Ge", 0.5014, 0.7514, 0.1748], ["Ge", 0.1264, 0.1236, 0.1311], ["Ge", 0.3736, 0.3764, 0.1311], ["Ge", 0.1264, 0.6236, 0.1311], ["Ge", 0.3736, 0.8764, 0.1311], ["Ge", 0.6264, 0.1236, 0.1311], ["Ge", 0.8736, 0.3764, 0.1311], ["Ge", 0.6264, 0.6236, 0.1311], ["Ge", 0.8736, 0.8764, 0.1311], ["Ge", 0.9968, 0.0048, 0.0871], ["Ge", 0.2439, 0.2545, 0.0841], ["Ge", 0.0033, 0.4959, 0.083], ["Ge", 0.2504, 0.7501, 0.0863], ["Ge", 0.4979, 0.0012, 0.0847], ["Ge", 0.7481, 0.2526, 0.0854], ["Ge", 0.5005, 0.5001, 0.0894], ["Ge", 0.7499, 0.7496, 0.0877], ["Ge", 0.3649, 0.1245, 0.0393], ["Ge", 0.3779, 0.6186, 0.0445], ["Ge", 0.8734, 0.1291, 0.0408], ["Ge", 0.8631, 0.6174, 0.0416], ["Si", 0.1303, 0.3792, 0.0345], ["Si", 0.1226, 0.8784, 0.0457], ["Si", 0.6157, 0.3779, 0.0448], ["Si", 0.636, 0.8804, 0.0447], ["Si", 0.2146, 0.0135, 0.9997], ["Si", 0.2823, 0.4904, 0.996], ["Si", 0.7716, 0.9844, 0.9999], ["Si", 0.7135, 0.5103, 0.0], ["Ge", 0.0092, 0.234, 0.9915], ["Ge", 0.9756, 0.7732, 0.0047], ["Ge", 0.4825, 0.2717, 0.9977], ["Ge", 0.528, 0.7334, 0.0056], ["Y", 0.3642, 0.665, 0.7327], ["O", 0.2016, 0.5622, 0.6124], ["O", 0.2522, 0.5932, 0.9637], ["O", 0.8175, 0.7222, 0.7139], ["Y", 0.4831, 0.2558, 0.7642], ["Y", 0.7912, 0.9807, 0.506], ["O", 0.8318, 0.8728, 0.8375], ["O", 0.5563, 0.7394, 0.8246], ["Si", 0.6144, 0.6386, 0.795], ["O", 0.0497, 0.2264, 0.8631], ["Si", 0.1781, 0.4998, 0.6594], ["O", 0.8062, 0.768, 0.9117], ["Y", 0.3549, 0.6937, 0.8373], ["O", 0.9122, 0.9886, 0.7257], ["O", 0.2995, 0.814, 0.6491], ["O", 0.4844, 0.583, 0.883], ["O", 0.8761, 0.0859, 0.5851], ["O", 0.2958, 0.7733, 0.7813], ["O", 0.3221, 0.0294, 0.6915], ["O", 0.263, 0.6935, 0.4848], ["Y", 0.6012, 0.5031, 0.5848], ["Y", 0.7245, 0.2551, 0.9207], ["Si", 0.054, 0.0234, 0.7211], ["Y", 0.9876, 0.3604, 0.7223], ["O", 0.4495, 0.9139, 0.5427], ["O", 0.7183, 0.3577, 0.6127], ["O", 0.3307, 0.8559, 0.88], ["O", 0.543, 0.7059, 0.5776], ["O", 0.1869, 0.3919, 0.5263], ["O", 0.7768, 0.595, 0.6503], ["O", 0.0823, 0.9731, 0.6743], ["O", 0.2055, 0.6448, 0.8798], ["O", 0.5654, 0.3587, 0.8827], ["O", 0.1464, 0.3599, 0.7687], ["O", 0.5695, 0.1327, 0.7232], ["Y", 0.7217, 0.246, 0.5562], ["O", 0.2604, 0.948, 0.9576], ["O", 0.325, 0.159, 0.77], ["Y", 0.2135, 0.7612, 0.9339], ["O", 0.0343, 0.1926, 0.634], ["Y", 0.8916, 0.9924, 0.6481], ["O", 0.2777, 0.0313, 0.6147], ["O", 0.7986, 0.343, 0.8515], ["O", 0.9003, 0.491, 0.7599], ["N", 0.7847, 0.3263, 0.7092], ["O", 0.459, 0.5153, 0.6414], ["Si", 0.0828, 0.5793, 0.8671], ["O", 0.5906, 0.9192, 0.8913], ["N", 0.261, 0.3781, 0.6692], ["O", 0.8887, 0.1842, 0.7955], ["O", 0.5989, 0.6711, 0.4696], ["Y", 0.6427, 0.9794, 0.8315], ["O", 0.3951, 0.091, 0.893], ["O", 0.3224, 0.5325, 0.787], ["O", 0.7814, 0.8498, 0.5564], ["O", 0.7062, 0.0483, 0.9616], ["O", 0.2151, 0.791, 0.5701], ["Y", 0.0891, 0.0719, 0.9052], ["O", 0.7006, 0.9418, 0.7639], ["O", 0.9149, 0.363, 0.458], ["O", 0.6224, 0.0686, 0.5566], ["N", 0.1523, 0.1587, 0.4624], ["Si", 0.508, 0.0418, 0.5246], ["N", 0.5817, 0.0172, 0.4794], ["O", 0.7882, 0.1965, 0.493], ["O", 0.4493, 0.84, 0.7222], ["Y", 0.5105, 0.0081, 0.9419], ["O", 0.7507, 0.1254, 0.8674], ["Y", 0.7426, 0.5251, 0.7227], ["Si", 0.9059, 0.811, 0.8765], ["Si", 0.7827, 0.2161, 0.8287], ["O", 0.0341, 0.4682, 0.6626], ["O", 0.9354, 0.3029, 0.5668], ["Si", 0.221, 0.4389, 0.8026], ["O", 0.374, 0.3884, 0.9773], ["N", 0.9563, 0.2456, 0.9378], ["O", 0.4543, 0.2752, 0.6352], ["Y", 0.3795, 0.3404, 0.5281], ["Y", 0.2114, 0.1751, 0.6636], ["O", 0.6597, 0.1948, 0.7996], ["Y", 0.5957, 0.9421, 0.7016], ["Y", 0.6384, 0.2514, 0.6668], ["O", 0.93, 0.7901, 0.6444], ["O", 0.8766, 0.8904, 0.9883], ["O", 0.2812, 0.3439, 0.8352], ["O", 0.1906, 0.2876, 0.9212], ["Y", 0.6182, 0.8812, 0.5915], ["O", 0.492, 0.3734, 0.7068], ["O", 0.7708, 0.4399, 0.9609], ["O", 0.4891, 0.8023, 0.9579], ["Y", 0.2476, 0.9885, 0.5517], ["Y", 0.149, 0.1795, 0.8003], ["Si", 0.3493, 0.9503, 0.6501], ["O", 0.3942, 0.8599, 0.4544], ["O", 0.7731, 0.5411, 0.5583], ["Y", 0.8835, 0.5878, 0.9274], ["Si", 0.9899, 0.1771, 0.587], ["Y", 0.1146, 0.7472, 0.6296], ["O", 0.7577, 0.656, 0.7912], ["O", 0.5643, 0.6174, 0.7481], ["Si", 0.3454, 0.9904, 0.8599], ["N", 0.9621, 0.6717, 0.8625], ["O", 0.3932, 0.1314, 0.529], ["Si", 0.056, 0.32, 0.9035], ["Si", 0.8093, 0.7319, 0.6638], ["O", 0.0284, 0.71, 0.9577], ["O", 0.1279, 0.9833, 0.7615], ["O", 0.6328, 0.6229, 0.9812], ["O", 0.4911, 0.9462, 0.6399], ["Y", 0.3295, 0.9577, 0.7594], ["O", 0.7119, 0.8356, 0.6521], ["O", 0.0712, 0.17, 0.7197], ["N", 0.3779, 0.3417, 0.457], ["O", 0.8095, 0.8041, 0.4744], ["Y", 0.1693, 0.5876, 0.5366], ["O", 0.5681, 0.3577, 0.5421], ["O", 0.7366, 0.0789, 0.67], ["O", 0.0983, 0.1362, 0.5561], ["O", 0.0094, 0.9002, 0.8946], ["O", 0.1115, 0.1034, 0.9814], ["N", 0.5315, 0.2155, 0.9492], ["O", 0.4374, 0.984, 0.8204], ["Y", 0.8514, 0.8312, 0.7704], ["Y", 0.8658, 0.5116, 0.8252], ["O", 0.9785, 0.9981, 0.4886], ["Y", 0.4542, 0.7232, 0.5107], ["O", 0.3808, 0.5583, 0.5464], ["Si", 0.412, 0.3872, 0.6635], ["Y", 0.378, 0.292, 0.9022], ["Y", 0.3734, 0.6661, 0.6091], ["O", 0.1083, 0.5207, 0.8212], ["Y", 0.0492, 0.2784, 0.507], ["Y", 0.6109, 0.7346, 0.9045], ["Y", 0.8935, 0.4745, 0.6087], ["Si", 0.5904, 0.4927, 0.868], ["O", 0.7153, 0.5564, 0.8836], ["O", 0.2129, 0.0419, 0.8485], ["O", 0.6016, 0.5023, 0.8163], ["N", 0.0214, 0.4667, 0.8959], ["O", 0.2083, 0.6188, 0.6873], ["O", 0.0109, 0.571, 0.4881], ["Y", 0.8647, 0.6845, 0.531], ["O", 0.0013, 0.6295, 0.5764], ["Y", 0.7726, 0.1395, 0.7415]]}, "definitions": "The barrier for holes is the channel's valence edge less the insulator's, and that for electrons is the insulator's conduction edge less the channel's. By our own rule, the glass's valence edge passes over one filled level for every 20 anions, which in oxides usually puts it 0.2 to 0.7 eV under the highest, and with nitrogen can put it further. Its conduction edge passes over up to as many empty levels that are spread over fewer than ten atoms.", "run_times": ["r²SCAN and HSE06 on the channel's crystal in our DFT code (8 atoms): 227 s on 16 vCPUs (AMD EPYC).", "melt, quench and vibrations of the glass with PET-MAD, 6 runs (103 atoms): 1,673 to 2,345 s each on 4 vCPUs (AMD EPYC).", "r²SCAN relaxation of the glass in our DFT code, 6 runs (103 atoms): 147 to 451 s each on 16 vCPUs (AMD EPYC, Intel Xeon).", "levels of the glass in our DFT code, once with HSE06 and twice with dielectric-dependent PBE0, 6 runs (103 atoms): 207 to 325 s each on 16 vCPUs (AMD EPYC, Intel Xeon).", "melt and quench of the insulator on the channel with PET-MAD, 10 runs (232 atoms): 556 to 2,090 s each on 16 vCPUs (AMD EPYC, Intel Xeon).", "r²SCAN relaxation of the stack in our DFT code, 10 runs (232 atoms): 200 to 731 s each on 16 vCPUs (AMD EPYC, Intel Xeon)."]}